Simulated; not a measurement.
{"formula": "V2PtN", "space_group": "Cmcm", "property": "relaxed structure and formation energy", "method": {"name": "r²SCAN", "program": "dft", "known_error": "On magnetic metals in our tests, it missed measured formation enthalpies by 0.08 eV per atom and volumes by 2% on average. Its competing phases and elements may have used any of our builds. Put on one zero, their energies agreed within 0.13 meV per atom in nine of ten, but about one magnetic run in fifty ended in another state."}, "notes": ["A learned potential took the relaxation's first steps, and DFT finished it. No distortion of lower symmetry was looked for, except any that an order of spins or orbitals brings, so the crystal may be unstable against one.", "The values with spin–orbit coupling rest on a further run, with no atom moved and the spins started along c. All the others leave it out.", "The hull is built from a list of measured and predicted phases of these elements, in the same method. Most of those were relaxed by a learned potential and then loosely by DFT, which in a few left the potential's cell as it was.", "In our tests the cohesive energies of 22 transition metals missed by 0.4 eV per atom on average, and a compound carries its elements' errors in proportion.", "The states at the Fermi level are averaged over about 0.1 eV.", "A label such as V1 counts that element's sites, in the structure's order.", "The formation energy is relative to bcc V, fcc Pt and N₂ molecules.", "Our list of phases has no other structure of this formula, so none was compared."], "caution": "Some of these results are doubtful; see the notes after them.", "structure": {"cell": {"a": 2.777, "b": 16.115, "c": 4.12}, "sites": [["V", "4c", 0, 0.1128, 0.25], ["V", "4c", 0, 0.2879, 0.25], ["Pt", "4c", 0, 0.4491, 0.25], ["N", "4c", 0, 0.7011, 0.25]], "relaxed_in": "r²SCAN", "before_relaxation": {"source": "a calculated one from the Alexandria database", "space_group": "Cmcm", "cell": {"a": 2.805, "b": 16.192, "c": 4.144}, "sites": [["V", "4c", 0, 0.1129, 0.25], ["V", "4c", 0, 0.2863, 0.25], ["Pt", "4c", 0, 0.4492, 0.25], ["N", "4c", 0, 0.7003, 0.25]]}}, "values": {"formation_energy_eV_per_atom": -0.943, "energy_above_hull_meV_per_atom": 74, "cohesive_energy_eV_per_atom": 5.9, "band_gap_eV": 0.0, "states_at_fermi_level_per_eV_per_atom": 0.68, "unenhanced_sommerfeld_coefficient_mJ_per_K2_per_mol_of_atoms": 1.61, "density_g_per_cm3": 11.2, "volume_Å3_per_atom": 11.52, "magnetic_order": "antiferromagnetic", "kind_of_order_is_decided_in_this_method": false, "net_moment_μB_per_formula_unit": 0.0, "formation_energy_with_spin_orbit_eV_per_atom": -0.942, "band_gap_with_spin_orbit_eV": 0.0, "states_at_fermi_level_with_spin_orbit_per_eV_per_atom": 0.7, "dimensions_of_bonding": 3, "is_polar": false, "nearest_neighbours_Å": {"V–N": 1.97, "V–Pt": 2.6}, "neighbours": {"V1": "2 N at 1.99 Å (89° apart), 6 Pt (4 at 2.68 and 2 at 2.98 Å) and 7 V (2 at 2.78, 1 at 2.82 and 4 at 2.96 Å)", "V2": "4 N (2 at 1.97 and 2 at 2.07 Å), 1 Pt at 2.60 Å and 11 V at 2.77 to 2.96 Å", "Pt": "7 V (1 at 2.60, 4 at 2.68 and 2 at 2.98 Å) and 4 Pt (2 at 2.63 and 2 at 2.78 Å)", "N": "6 V (2 at 1.97, 2 at 1.99 and 2 at 2.07 Å) [NV₆ octahedron, angles 86 to 94°]"}, "lowest_mixture_of_other_formulas": [{"formula": "VN", "space_group": "P-6m2", "share_of_atoms": 0.5, "formation_energy_eV_per_atom": -1.355, "structure_is_from": "the Materials Project"}, {"formula": "VPt", "space_group": "Pmma", "share_of_atoms": 0.5, "formation_energy_eV_per_atom": -0.678, "structure_is_from": "the Materials Project"}], "energy_above_that_mixture_meV_per_atom": 74}, "notes_on_the_results": {"notes": ["Through its 2 N, V1 shares an edge with 1 V, and corners with 8 V (V–N–V 89 to 179°). Through its 4 N, V2 shares edges with 5 V, and corners with 10 V (V–N–V 90 to 179°). That count leaves out Pt.", "The magnetic order is undecided, since the lowest states are too close to rank with confidence. DFT often gives a metal weak moments that the real one lacks, so this one's may not be real."]}, "run_times": {"relaxation_and_ground_state": ["The learned potential PET-OMat, first guess at the structure, which DFT may not use (8 atoms): 8 s on 4 vCPUs (AMD EPYC).", "r²SCAN single point, 12 runs (8 atoms): from 10 s (480 k-points, light settings) to 48 s (400 k-points, spin-polarised, light settings) on 4 vCPUs (Intel Xeon), summing to 4.8 min.", "r²SCAN single point, 17 runs (16 atoms, spin-polarised): from 12 s (200 k-points, light settings) to 72 s (240 k-points, light settings) on 16 vCPUs, summing to 10 min.", "r²SCAN relaxation, 6 runs (spin-polarised): from 12 s (8 atoms, 450 k-points, 5 steps) to 1.7 min (16 atoms, 480 k-points, 4 steps) on 16 vCPUs, summing to 4.0 min.", "r²SCAN single point with band energies (16 atoms, 480 k-points, bands at 648 k-points, spin-polarised): 2.7 min on 16 vCPUs (Intel Xeon).", "r²SCAN single point with density of states (16 atoms, 120 k-points, 960-point k-mesh for the density of states, spin-polarised): 70 s on 16 vCPUs (Intel Xeon).", "r²SCAN+SOC single point with density of states (16 atoms, 120 k-points, 960-point k-mesh for the density of states): 8.7 min on 16 vCPUs (Intel Xeon).", "Together these used 7.5 vCPU-hours."]}}